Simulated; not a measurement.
{"formula": "V3C", "space_group": "Cmcm", "property": "electric field gradients and quadrupole couplings", "method": {"name": "r²SCAN", "program": "dft", "known_error": "In our tests on 74 crystals, 83 quadrupole couplings of various elements lay typically 10% from the measured ones, and within 25% four times in five, though small ones can be far off."}, "notes": ["The gradients are for atoms at rest. Vzz is the tensor's principal value of largest size. A coupling is the size of eQVzz/h, for the isotope's tabulated quadrupole moment Q (Stone, IAEA, INDC(NDS)-0833, 2021). A site's number counts its element's sites in the structure's order."], "caution": "Some of these results are doubtful; see the notes after them.", "structure": {"cell": {"a": 2.979, "b": 8.471, "c": 6.797}, "sites": [["V", "4c", 0, 0.0465, 0.25], ["V", "8f", 0, 0.3498, 0.0568], ["C", "4c", 0, 0.7574, 0.25]], "relaxed_in": "r²SCAN", "starting_structure": "a calculated one from the Alexandria database"}, "values": {"sites": {"V1": {"Vzz_1e21_V_per_m2": 2.69, "asymmetry": 0.91, "Vzz_axis": "along b (towards a neighbouring C)", "isotope": "51V", "quadrupole_coupling_size_MHz": 3.39, "highest_NQR_line_MHz": 0.66}, "V2": {"Vzz_1e21_V_per_m2": 1.54, "asymmetry": 0.61, "Vzz_axis": "along a", "isotope": "51V", "quadrupole_coupling_size_MHz": 1.94, "highest_NQR_line_MHz": 0.4}, "C": {"Vzz_1e21_V_per_m2": 1.09, "asymmetry": 0.02}}}, "ground_state": {"method": "r²SCAN", "program": "dft", "energy_above_hull_meV_per_atom": 29, "magnetic_order": "none"}, "notes_on_the_results": {"notes": ["By Löwdin's projections, V1's d orbitals hold 3.94 electrons, and dxy + dx²−y² − (dxz + dyz)/2 − dz² is +0.20, with z along the axis of Vzz; V2's d orbitals hold 3.97 electrons, and dxy + dx²−y² − (dxz + dyz)/2 − dz² is +0.04, with z along the axis of Vzz. These counts move charge from anions to cations, so they compare only between sites with like neighbours, and to about 0.03 electron. A positive imbalance makes Vzz more positive, but uneven p orbitals, which aren't counted, often outweigh it.", "At C, a coarser mesh of k-points may change the gradient by up to a quarter, or by 0.04 × 10²¹ V/m² where it is small.", "Where the asymmetry is near 1, Vzz's sign and axis say little."]}, "run_times": {"this_property": ["r²SCAN single point with electric field gradients, 2 runs (8 atoms): 11 s (2,304 k-points) and 20 s (4,704 k-points) on 16 vCPUs.", "r²SCAN single point (8 atoms, 960 k-points): 32 s on 4 vCPUs (Intel Xeon).", "Together these used 10 vCPU-minutes."]}}